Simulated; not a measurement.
{"formula": "Ti2FeRhSb2", "space_group": "R3m", "property": "surface energy and work function", "of": {"face": "(1 0 -1 1)", "terminations": ["half a plane of Rh, with Sb at 0.45 Å beneath it as cut", "half a plane of Rh, with Ti at 0.47 Å beneath it as cut"]}, "method": {"name": "r²SCAN on a slab", "program": "dft", "known_error": "In our r²SCAN tests on four faces of Fe and Ni, work functions were 0.25 to 1.0 eV too low, and Fe's mean surface energy matched measurement; other magnets' are untested."}, "notes": ["The slab was started in the crystal's magnetic order, and no other was tried at the face.", "The surface stress is rough: in our test on one face of a metal, it went from 0.8 to 1.9 N/m with the mesh and the thickness.", "The moments are sizes, for each element's outermost atoms, however deep those lie. Each is within a sphere whose radius is about 0.4 of its atom's shortest bond, so a change in that bond at the face changes the value by that alone.", "The cut leaves half of one plane on each side, and a face that ends in a whole plane can have very different values.", "The cut breaks 16.4 Ti–Sb (2.97 to 3.10 Å), 6.6 Rh–Sb (2.65 Å), 6.6 Ti–Rh (2.61 to 2.73 Å), 3.3 Fe–Sb (2.60 Å) and 3.3 Ti–Fe (2.59 Å) bonds per nm², for the two new faces together.", "The slab's two sides differ, so its energy and stress are their means, and any pair of numbers is in the order of the terminations.", "The slab is bare and stoichiometric. A learned potential (PET-OMat) chose its cut and starting positions, from which r²SCAN relaxed it, with its middle held. A reconstruction may have been missed, and no other thickness was tried.", "The values leave out spin–orbit coupling.", "The remaining notes are on the crystal's structure and ground state.", "r²SCAN puts the magnetic metals Cr, Fe and Co too low in energy beside many of their compounds, so one that has been made can seem unstable, most of all where that element is among its competing phases.", "r²SCAN can give a metal moments that are too large, or that the real one lacks, and can choose the wrong order."], "structure": {"cell": {"a": 4.254, "c": 21.157}, "sites": [["Ti", "3a", 0, 0, 0], ["Ti", "3a", 0, 0, 0.4957], ["Fe", "3a", 0, 0, 0.1232], ["Rh", "3a", 0, 0, 0.6246], ["Sb", "3a", 0, 0, 0.2437], ["Sb", "3a", 0, 0, 0.7498]], "relaxed_in": "r²SCAN", "starting_structure": "a calculated one, made by putting other elements into a structure from the Materials Project or the Crystallography Open Database and relaxing it with the learned potential PET-OMat", "slab": {"atoms": 72, "thickness_A": 10.9, "surface_cell": {"a": 8.51, "b": 14.32, "gamma": 90.0}}}, "values": {"mean_surface_energy_J_per_m2": 1.82, "work_function_eV": [4.34, 3.41], "mean_tensile_surface_stress_averaged_over_directions_N_per_m": 1.4, "outer_atoms_move_out_from_slab_middle_A": [{"Rh": -0.19}, {"Rh": -0.28}], "moment_within_spheres_of_topmost_atoms_μB": [{"Ti": 0.3, "Fe": 2.58}, {"Ti": 1.08, "Fe": 2.1}], "their_moment_within_spheres_in_the_crystal_μB": [{"Ti": 0.43, "Fe": 1.93}, {"Ti": 0.67, "Fe": 1.93}]}, "ground_state": {"method": "r²SCAN", "program": "dft", "energy_above_hull_meV_per_atom": 21, "magnetic_order": "antiferromagnetic"}, "notes_on_the_results": {"notes": ["Another cut of this face gives 1.81 J/m², as the mean of its two sides."]}, "run_times": {"this_property": ["The learned potential PET-OMat, first guess at the structure, which DFT may not use (12 atoms): 8 s on 4 vCPUs (Intel Xeon).", "The learned potential PET-OMat, screening and relaxations of candidate slabs, 3 runs (at most 96 atoms): from 48 s (1 face) to 2.6 min (12 faces) on 16 vCPUs (AMD EPYC), summing to 4.7 min.", "r²SCAN relaxation in a fixed cell, 4 runs (spin-polarised, cell with vacuum): from 27 s (12 atoms, 81 k-points, 4 steps) to 21 min (72 atoms, 15 k-points, 6 steps) on 16 vCPUs (Intel Xeon), summing to 28 min.", "r²SCAN single point, 8 runs (spin-polarised): from 45 s (12 atoms, 845 k-points) to 17 min (72 atoms, 28 k-points, cell with vacuum) on 16 vCPUs, summing to 40 min.", "Together these used 20 vCPU-hours.", "These runs were for 4 cuts of its faces together."]}}